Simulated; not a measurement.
{"formula": "ZnAl10O16", "space_group": "R3m", "property": "Raman spectrum", "method": {"name": "harmonic modes at Γ, from force constants, Born charges and Raman tensors by perturbation theory in r²SCAN, with Placzek's formula for a powder's areas at 532 nm and 300 K, off resonance", "program": "The DFT code for the Raman tensors for the vibrations, the Born charges and the permittivity for the crystal's structure, with our own scripts for the modes, their symmetries and their areas", "known_error": "In our tests on 40 insulators, half of 110 measured Raman lines were met within 1.4%, and nine in ten within 7%; the line of largest area was the one that is measured strongest in 8 of 10 crystals (whose spectra we took from memory), and no efficiency was set against a measured one."}, "notes": ["Strongest means of largest area. Widths aren't calculated, and a narrow line may stand taller.", "Only a few kinds of bond are examined in naming a mode's motion, so it may also stretch others.", "The remaining notes are on the crystal's structure and ground state.", "The gap in r²SCAN is typically 20 to 30% too narrow, by our tests."], "values": {"lines_allowed_by_symmetry": 46, "strongest_line_cm-1": 284, "strongest_line_percent_of_area": 19, "strongest_line_efficiency_1e-9_per_cm_per_sr": 5.1, "total_efficiency_1e-9_per_cm_per_sr": 27, "lines": [{"frequency_cm-1": 138, "symmetry": "E", "area_percent_of_strongest": 22, "kinetic_energy_and_motion": "Al 46%, O 40%"}, {"frequency_cm-1": 187, "symmetry": "A1", "area_percent_of_strongest": 11, "kinetic_energy_and_motion": "Zn 80%"}, {"frequency_cm-1": 197, "symmetry": "E", "area_percent_of_strongest": 3, "kinetic_energy_and_motion": "Zn 50%, Al 27%, O 23%"}, {"frequency_cm-1": 244, "symmetry": "E", "area_percent_of_strongest": 2, "kinetic_energy_and_motion": "Al 58%, O 30%"}, {"frequency_cm-1": 259, "symmetry": "E", "area_percent_of_strongest": 2, "kinetic_energy_and_motion": "Al 60%, O 39%"}, {"frequency_cm-1": 284, "symmetry": "A1", "area_percent_of_strongest": 100, "kinetic_energy_and_motion": "O 51%, Al 47%"}, {"frequency_cm-1": 293, "symmetry": "E", "area_percent_of_strongest": 1, "kinetic_energy_and_motion": "Al 61%, O 37%"}, {"frequency_cm-1": 305, "symmetry": "E", "area_percent_of_strongest": 22, "kinetic_energy_and_motion": "Al 55%, O 45%"}, {"frequency_cm-1": 325, "symmetry": "E", "area_percent_of_strongest": 2, "kinetic_energy_and_motion": "Al 56%, O 44%"}, {"frequency_cm-1": 341, "symmetry": "A1", "area_percent_of_strongest": 14, "kinetic_energy_and_motion": "Al 59%, O 40%"}, {"frequency_cm-1": 342, "symmetry": "E", "area_percent_of_strongest": 12, "kinetic_energy_and_motion": "Al 51%, O 49%"}, {"frequency_cm-1": 359, "symmetry": "A1", "area_percent_of_strongest": 17, "kinetic_energy_and_motion": "Al 71%, O 29%"}, {"frequency_cm-1": 369, "symmetry": "E", "area_percent_of_strongest": 6, "kinetic_energy_and_motion": "O 62%, Al 38%"}, {"frequency_cm-1": 393, "symmetry": "A1", "area_percent_of_strongest": 4, "kinetic_energy_and_motion": "Al 56%, O 43%"}, {"frequency_cm-1": 396, "symmetry": "E", "area_percent_of_strongest": 31, "kinetic_energy_and_motion": "O 89%"}, {"frequency_cm-1": 427, "symmetry": "E", "area_percent_of_strongest": 12, "kinetic_energy_and_motion": "O 68%, Al 31%"}, {"frequency_cm-1": 433, "symmetry": "A1", "area_percent_of_strongest": 2, "kinetic_energy_and_motion": "O 60%, Al 40%"}, {"frequency_cm-1": 441, "symmetry": "E", "area_percent_of_strongest": 1, "kinetic_energy_and_motion": "Al 53%, O 44%"}, {"frequency_cm-1": 461, "symmetry": "E", "area_percent_of_strongest": "<1", "kinetic_energy_and_motion": "O 73%, Al 27%; stretches Al–O"}, {"frequency_cm-1": 476, "symmetry": "E", "area_percent_of_strongest": 13, "kinetic_energy_and_motion": "O 88%"}, {"frequency_cm-1": 490, "symmetry": "E", "area_percent_of_strongest": 6, "kinetic_energy_and_motion": "O 63%, Al 36%; stretches Al–O"}, {"frequency_cm-1": 520, "symmetry": "A1", "area_percent_of_strongest": 30, "kinetic_energy_and_motion": "O 75%, Al 25%"}, {"frequency_cm-1": 529, "symmetry": "E", "area_percent_of_strongest": 12, "kinetic_energy_and_motion": "O 80%, Al 19%; stretches Al–O"}, {"frequency_cm-1": 534, "symmetry": "A1", "area_percent_of_strongest": 6, "kinetic_energy_and_motion": "O 57%, Al 42%; stretches Al–O"}, {"frequency_cm-1": 553, "symmetry": "E", "area_percent_of_strongest": 9, "kinetic_energy_and_motion": "O 58%, Al 41%; stretches Al–O"}, {"frequency_cm-1": 559, "symmetry": "E", "area_percent_of_strongest": 4, "kinetic_energy_and_motion": "O 62%, Al 38%"}, {"frequency_cm-1": 582, "symmetry": "A1", "area_percent_of_strongest": "<1", "kinetic_energy_and_motion": "O 58%, Al 40%"}, {"frequency_cm-1": 584, "symmetry": "E", "area_percent_of_strongest": 8, "kinetic_energy_and_motion": "O 55%, Al 44%; stretches Al–O"}, {"frequency_cm-1": 596, "symmetry": "A1", "area_percent_of_strongest": 6, "kinetic_energy_and_motion": "Al 70%, O 30%; stretches Al–O"}, {"frequency_cm-1": 617, "symmetry": "E", "area_percent_of_strongest": 11, "kinetic_energy_and_motion": "O 80%, Al 20%; stretches Al–O"}, {"frequency_cm-1": 619, "symmetry": "A1", "area_percent_of_strongest": 12, "kinetic_energy_and_motion": "Al 58%, O 42%; stretches Al–O"}, {"frequency_cm-1": 622, "symmetry": "E", "area_percent_of_strongest": 8, "kinetic_energy_and_motion": "Al 56%, O 44%; stretches Al–O"}, {"frequency_cm-1": 644, "symmetry": "E", "area_percent_of_strongest": 6, "kinetic_energy_and_motion": "O 90%"}, {"frequency_cm-1": 651, "symmetry": "A1", "area_percent_of_strongest": 10, "kinetic_energy_and_motion": "O 51%, Al 49%; stretches Al–O"}, {"frequency_cm-1": 666, "symmetry": "A1", "area_percent_of_strongest": 9, "kinetic_energy_and_motion": "Al 71%, O 29%; stretches Al–O"}, {"frequency_cm-1": 669, "symmetry": "E", "area_percent_of_strongest": 6, "kinetic_energy_and_motion": "O 74%, Al 25%"}, {"frequency_cm-1": 677, "symmetry": "A1", "area_percent_of_strongest": 16, "kinetic_energy_and_motion": "O 81%, Al 19%; stretches Al–O"}, {"frequency_cm-1": 683, "symmetry": "E", "area_percent_of_strongest": 6, "kinetic_energy_and_motion": "O 71%, Al 29%; stretches Al–O"}, {"frequency_cm-1": 743, "symmetry": "A1", "area_percent_of_strongest": 9, "kinetic_energy_and_motion": "O 90%; stretches Al–O"}, {"frequency_cm-1": 772, "symmetry": "A1", "area_percent_of_strongest": 11, "kinetic_energy_and_motion": "O 86%; stretches Al–O"}, {"frequency_cm-1": 779, "symmetry": "E", "area_percent_of_strongest": 16, "kinetic_energy_and_motion": "O 73%, Al 27%; stretches Al–O"}, {"frequency_cm-1": 781, "symmetry": "A1", "area_percent_of_strongest": 14, "kinetic_energy_and_motion": "O 76%, Al 24%; stretches Al–O"}, {"frequency_cm-1": 815, "symmetry": "E", "area_percent_of_strongest": 19, "kinetic_energy_and_motion": "O 76%, Al 24%; stretches Al–O"}, {"frequency_cm-1": 818, "symmetry": "A1", "area_percent_of_strongest": 4, "kinetic_energy_and_motion": "O 92%"}, {"frequency_cm-1": 874, "symmetry": "A1", "area_percent_of_strongest": 12, "kinetic_energy_and_motion": "O 76%, Al 24%; stretches Al–O"}, {"frequency_cm-1": 891, "symmetry": "A1", "area_percent_of_strongest": 5, "kinetic_energy_and_motion": "O 81%, Al 19%; stretches Al–O"}], "optical_modes_by_where_symmetry_allows_them": {"Raman and infrared": "20A1 + 26E", "neither Raman nor infrared": "6A2"}, "mean_electronic_permittivity": 3.04}, "structure": {"cell": {"a": 5.656, "c": 27.116}, "sites": [["Zn", "3a", 0, 0, 0.0002], ["Al", "3a", 0, 0, 0.1185], ["Al", "3a", 0, 0, 0.3118], ["Al", "3a", 0, 0, 0.5001], ["Al", "3a", 0, 0, 0.6213], ["Al", "9b", 0.1615, 0.8385, 0.8895], ["Al", "9b", 0.1686, 0.8314, 0.3968], ["O", "3a", 0, 0, 0.1874], ["O", "3a", 0, 0, 0.4344], ["O", "3a", 0, 0, 0.6878], ["O", "3a", 0, 0, 0.9273], ["O", "9b", 0.1542, 0.8458, 0.2676], ["O", "9b", 0.165, 0.835, 0.7629], ["O", "9b", 0.166, 0.834, 0.5237], ["O", "9b", 0.1875, 0.8125, 0.0217]], "relaxed_in": "r²SCAN", "starting_structure": "a calculated one from the Materials Project"}, "ground_state": {"method": "r²SCAN", "program": "dft", "energy_above_hull_meV_per_atom": 29, "magnetic_order": "none"}, "notes_on_the_results": {"notes": ["In the vibration at 284 cm⁻¹, with the largest move of an atom taken as 0.1 Å, the first-order changes of length include −0.03 to +0.04 Å for Al–O (1.75 to 2.01 Å long, and changing most at 2.01) and 0.00 to +0.08 Å for Zn–O (1.93 to 1.98 Å long, and changing most at 1.98).", "For the three strongest lines, the sites with at least 15% of the kinetic energy are: O7 (31%) and Al5 (22%) in the A1 line at 284 cm⁻¹; O8 (29%) and O3 (28%) in the E line at 396 cm⁻¹; O7 (29%) and O6 (21%) in the A1 line at 520 cm⁻¹. An element's sites are numbered in the structure's order.", "Polar modes are given at their transverse frequencies, with only the Raman area that is scattered within about 15 cm⁻¹ of those. Their longitudinal and oblique waves scatter at other frequencies, up to 927 cm⁻¹, and are left out of the lines, the total and the shares.", "A separate calculation of its harmonic spectrum, by frozen waves, found no imaginary mode at its own wavevectors.", "The structure was relaxed with older ones. The vibrations, the Born charges and the permittivity have the older ones too."]}, "run_times": {"this_property": ["r²SCAN DFPT Γ-point phonons, permittivity and Born charges with their ground state (27 atoms, 32 k-points, further k-points of its own for the field's response): 43 s on 16 vCPUs (AMD EPYC).", "r²SCAN DFPT Raman tensors and χ⁽²⁾ with their ground state (27 atoms, 3×3×3 k-mesh, further k-points of its own for the field's response): 2.7 min on 16 vCPUs (Intel Xeon).", "Together these used 54 vCPU-minutes."]}}